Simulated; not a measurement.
{"fragment": "HCO", "formula": "CHO", "covered_by": "acac*, 3 in the cell, or 1.9 a nm²", "abbreviations": {"acac": "acetylacetonate, C5H7O2"}, "face": "Rh(111)", "about": "Part of a network of reactions for the thermal atomic layer deposition of Rh on itself. The slab was cut from the crystal at rev-vdW-DF2's lattice (a = 3.811 Å), and is 6.6 Å thick, with its lowest 50% of atoms held. In rev-vdW-DF2's tests of this slab with Cl, CO and an adatom, a finer k-mesh than the energies' moved an energy of adsorption by up to 0.01 eV (0.6%), a wider cell (where the site was the same) by 0.04 eV (2.1%), and more held layers by 0.06 eV (3.0%), where the percentages are of those energies' mean size. The clean slab has no moment in rev-vdW-DF2, but r²SCAN+rVV10 has a magnetic state that is 3 meV an atom lower, which isn't used.", "method": "Plane-wave PAW DFT in our DFT code. rev-vdW-DF2 made the structures and vibrations, from starts that learned potentials proposed, and r²SCAN+rVV10, optB88-vdW and RPBE are single points on those structures. optB88-vdW is close kin to rev-vdW-DF2, so their agreement shows little. RPBE has no dispersion, so it binds large fragments too weakly, to the slab and to each other. A star marks what is adsorbed. Energies are electronic, with no zero-point energy unless they say so. PET-MAD ran with D3 dispersion. The slab is Rh100, with its lowest 50 atoms held, in a cell of 1.57 nm² by 25 Å, with a dipole correction. Its k-mesh is 2×2 shifted for structures and 3×3 for energies, which are extrapolated from a Gaussian smearing of 0.2 eV. Each energy had a search for lower electronic states. rev-vdW-DF2's also tested for a magnet, and the other methods have spin only where it found one. In a bond or a structure the slab's atoms are marked (s) and the layer's (l), and z is from the slab's highest atom under the layer alone. Atoms count as bonded within 1.22 times the sum of their covalent radii plus 0.1 Å, and hollows of different stacking aren't told apart. Wavenumbers are with the slab held still, so by the reduced mass the stretch of a bond to one of its atoms is too low, by up to about half where that atom is much the lighter. The layer is held still too, so the stretch of a heavy atom's bond to one of its light atoms can be several times too low. The layer's copies are spectators, and whatever the equation names is added to them. Every structure has that same count, which stay whole on the slab but are arranged anew, and its energy is taken against the layer alone, as its own search arranged it, which needn't be the lowest way. What is added can squeeze the spectators into the rest of a small cell, which can cost more than on a wide face at this coverage. Only a metal atom that is added, bare or in a complex, may bond to spectators, and not if one of its ligands is their like. Any other bond to one counts as another species, and so as another step. Whether such a layer would form, or last at a process's temperature, isn't tested here.", "the_layer_alone_in_rev-vdW-DF2": {"copies_by_their_bonds": {"C to 1 Rh (×3); O to 1 Rh; O to 2 Rh": 3}}, "known_errors": ["Against 9 binding energies of H, O and small molecules on Ru, Rh and Ir, derived from measurements, the mean absolute error was 0.33 eV (29% of the mean size) in rev-vdW-DF2, 0.49 (43%) in r²SCAN+rVV10, 0.33 (29%) in optB88-vdW and 0.29 (25%) in RPBE. In rev-vdW-DF2, all of them were too strong. RPBE's error is mostly that of NH₃ and two alkanes, which it binds too weakly or not at all. In rev-vdW-DF2, 7 differences between them of over 0.2 eV (0.61 on average) were 25% off, and 100% had the right sign. So rev-vdW-DF2 missed our pass mark (0.2 eV and 25%, with differences under 50% off and 85% right in sign). Trends between faces are barely tested. No measured case had a halogen, a precursor or a large ligand, or was on Mo or a compound.", "That check is of clean faces. Among spectators only two values were checked, water's binding among O on Ru and CO's barrier to burning among O on Rh (with 0.44 of a layer, against the measured 0.5), and the mean absolute error was 0.18 eV (20% of the mean size) in rev-vdW-DF2, 0.33 (37%) in r²SCAN+rVV10, 0.18 (21%) in optB88-vdW and 0.27 (30%) in RPBE. These are too few for a pass.", "A lower arrangement may exist. A fragment that is no step's reactant has seldom had such a start.", "Of 161 random states and tops on covered faces, a search twice as long from another seed found one lower by over 0.1 eV for 29 (18%), by 1.12 eV at most, and only a higher one for 25. It found one for 1 of the 2 that had none.", "In 14 random cases with no spin in the narrower cells, VASP's r²SCAN+rVV10 gave the saddles' heights over their two ends within 0.008 eV of this program's on average (1.0% of their mean size), and 0.04 eV at worst."], "search": "The learned potential PET-MAD relaxed 73 starts, and then 32 changes to the lowest. Some were set aside, as it bonded to a spectator (8 starts); it broke up (8 starts). Another learned potential relaxed the lowest again. DFT relaxed 4 of the proposed structures.", "reaction": "CH4(g) + H2O(g) → HCO* + 2.5 H2(g)", "its_energy_eV": {"covered": {"rev-vdW-DF2": 1.26, "r²SCAN+rVV10": 1.33, "optB88-vdW": 1.18, "RPBE": 2.14, "range": "0.96 eV, 65% of their mean size (0.15 eV without RPBE)", "signs": "agree"}, "clean": {"rev-vdW-DF2": 1.21, "r²SCAN+rVV10": 1.28, "optB88-vdW": 1.18, "RPBE": 1.91}}, "rise_from_the_clean_face_eV": {"rev-vdW-DF2": 0.06, "r²SCAN+rVV10": 0.05, "optB88-vdW": 0.0, "RPBE": 0.23, "range": "0.23 eV, of values near zero (0.06 eV without RPBE)", "signs": "too near zero to tell"}, "in_rev-vdW-DF2": {"bonded": "C to 1 Rh; O to 1 Rh", "bonded_on_the_clean_face": "C to 2 Rh; O to 1 Rh", "bonds_to_the_slab_Å": {"C1–Rh(s)": [1.92], "O3–Rh(s)": [2.18]}, "own_bonds_Å": {"C1–H2": 1.12, "C1–O3": 1.25}, "bader_charge_e": -0.27, "bader_charges_e": {"C1": 0.72, "H2": 0.06, "O3": -1.05}, "work_function_eV": {"the_layer_alone": 4.37, "with_it": 4.35}, "wavenumbers_cm-1": "144 199 252 344 565 752 1194 1424 2814", "to_the_nearest_spectators_Å": ["H2–H(l) 2.18", "O3–H(l) 2.21", "O3–H(l) 2.34"], "structure_Å": "C1 0.00 0.00 1.74; H2 -0.31 -0.57 2.65; O3 0.63 1.06 1.94; Rh(s) -0.43 -0.61 -0.02; Rh(s) 0.93 1.72 -0.12; H(l) -2.10 -1.80 2.41; H(l) 2.79 0.94 2.39; H(l) 0.04 3.10 2.92"}, "notes": ["Some of the clean face's values are from a cell of another width."], "doubts": ["Some of these results are doubtful; see the notes after them."], "notes_on_the_results": {"doubts": ["In rev-vdW-DF2 1 of 3 starts of HCO* on the clean face didn't stay as they were. The lowest of those became CO* + H*, 1.05 eV below the given state, which may be short-lived."]}, "run_times": ["a search for a fragment's layers with the learned potential PET-MAD (226 atoms): 5,466 s on 16 vCPUs (AMD EPYC).", "anneals by molecular dynamics, and relaxations with a learned potential, and not DFT (142 atoms): 129 s on one shared H100.", "relaxations with a learned potential, and not DFT, 2 runs (142 to 145 atoms): 1 to 2 s each on one shared H100.", "rev-vdW-DF2 relaxation of a slab in our DFT code, 8 runs (142 to 145 atoms): 173 to 397 s each on 16 vCPUs (AMD EPYC, Intel Xeon).", "a run of our DFT code that needed more memory (142 atoms): 953 s on 16 vCPUs (AMD EPYC).", "rev-vdW-DF2 single point on a slab in our DFT code, with a search for lower electronic states (142 atoms): 484 s on 32 vCPUs (AMD EPYC).", "a search for a fragment's poses with the learned potential PET-MAD (103 atoms): 408 s on 16 vCPUs (Intel Xeon).", "a search for a fragment's poses among spectators with the learned potential PET-MAD (145 atoms): 517 s on 16 vCPUs (Intel Xeon).", "rev-vdW-DF2 single point on a slab in our DFT code, with a search for lower electronic states, 4 runs (142 to 145 atoms): 87 to 2,886 s each on 16 vCPUs (AMD EPYC, Intel Xeon).", "r²SCAN+rVV10 single point on a slab in our DFT code, with a search for lower electronic states, 2 runs (142 to 145 atoms): 516 to 540 s each on 16 vCPUs (AMD EPYC).", "optB88-vdW single point on a slab in our DFT code, with a search for lower electronic states, 2 runs (142 to 145 atoms): 153 s each on 16 vCPUs (AMD EPYC).", "RPBE single point on a slab in our DFT code, with a search for lower electronic states, 2 runs (142 to 145 atoms): 143 to 173 s each on 16 vCPUs (AMD EPYC, Intel Xeon).", "rev-vdW-DF2 force constants of an adsorbate by finite differences in our DFT code (145 atoms): 2,257 s on 16 vCPUs (Intel Xeon)."]}